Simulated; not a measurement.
{"formula": "K3NaAg2As2", "space_group": "Pm", "property": "electric field gradients and quadrupole couplings", "method": {"name": "r²SCAN+rVV10", "program": "dft", "known_error": "In our tests on 74 crystals, 83 quadrupole couplings of various elements lay typically 10% from the measured ones, and within 25% four times in five, though small ones can be far off."}, "notes": ["The gradients are for atoms at rest. Vzz is the tensor's principal value of largest size. A coupling is the size of eQVzz/h, for the isotope's tabulated quadrupole moment Q (Stone, IAEA, INDC(NDS)-0833, 2021). A site's number counts its element's sites in the structure's order.", "The remaining notes are on the crystal's structure and ground state.", "The gap in r²SCAN+rVV10 is typically 20 to 30% too narrow, by our tests."], "caution": "Some of these results are doubtful; see the notes after them.", "values": {"sites": {"K1": {"Vzz_1e21_V_per_m2": -1.27, "asymmetry": 0.17, "isotope": "39K", "quadrupole_coupling_size_MHz": 1.85, "highest_NQR_line_MHz": 0.928}, "K2": {"Vzz_1e21_V_per_m2": -1.12, "asymmetry": 0.8, "isotope": "39K", "quadrupole_coupling_size_MHz": 1.63, "highest_NQR_line_MHz": 0.9}, "K3": {"Vzz_1e21_V_per_m2": -1.27, "asymmetry": 0.07, "isotope": "39K", "quadrupole_coupling_size_MHz": 1.86, "highest_NQR_line_MHz": 0.929}, "Na": {"Vzz_1e21_V_per_m2": -0.51, "asymmetry": 0.98, "isotope": "23Na", "quadrupole_coupling_size_MHz": 1.29, "highest_NQR_line_MHz": 0.739}, "Ag": {"Vzz_1e21_V_per_m2": -20.4, "asymmetry": 0.27}, "As1": {"Vzz_1e21_V_per_m2": -9.05, "asymmetry": 0.01, "Vzz_axis": "at 89° to its shortest bond (to Ag)", "isotope": "75As", "quadrupole_coupling_size_MHz": 68.0, "highest_NQR_line_MHz": 34.0}, "As2": {"Vzz_1e21_V_per_m2": 6.65, "asymmetry": 0.14, "Vzz_axis": "at 39° to its shortest bond (to Ag)", "isotope": "75As", "quadrupole_coupling_size_MHz": 50.0, "highest_NQR_line_MHz": 25.1}}}, "structure": {"cell": {"a": 6.102, "b": 5.834, "c": 6.33, "beta": 102.1}, "sites": [["K", "1a", 0, 0, 0], ["K", "1a", 0.3552, 0, 0.6667], ["K", "1b", 0.0794, 0.5, 0.371], ["Na", "1b", 0.7146, 0.5, 0.6973], ["Ag", "2c", 0.5435, 0.2495, 0.1943], ["As", "1a", 0.8046, 0, 0.4642], ["As", "1b", 0.2985, 0.5, 0.9134]], "relaxed_in": "r²SCAN+rVV10", "starting_structure": "a calculated one from the Open Quantum Materials Database"}, "ground_state": {"method": "r²SCAN+rVV10", "program": "dft", "energy_above_hull_meV_per_atom": 18, "magnetic_order": "none"}, "notes_on_the_results": {"notes": ["By Löwdin's projections, As1's p orbital along the axis of Vzz holds 1.65 electrons, and the two across it 1.46 each on average; As2's p orbital along the axis of Vzz holds 1.43 electrons, and the two across it 1.56 each on average. These counts move charge from anions to cations, so they compare only between sites with like neighbours, and to about 0.03 electron. In our tests an imbalance of under 0.2 electron followed the gradient poorly.", "Where the asymmetry is near 1, Vzz's sign and axis say little."]}, "run_times": {"this_property": ["r²SCAN+rVV10 single point with electric field gradients (8 atoms, 168 k-points): 61 s on 4 vCPUs (Intel Xeon).", "r²SCAN+rVV10 single point (8 atoms, 168 k-points): 48 s on 4 vCPUs (Intel Xeon).", "Together these used 7.3 vCPU-minutes."]}}